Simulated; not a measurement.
{"fragment": "CCCHCHCCC", "formula": "C7H2", "face": "Ru(0001)", "about": "Part of a network of reactions for the thermal atomic layer deposition of Ru on itself. The slab was cut from the crystal at rev-vdW-DF2's lattice (a = 2.711, c = 4.276 Å), and is 6.4 Å thick, with its lowest 50% of atoms held. In rev-vdW-DF2's tests of this slab with Cl, CO and an adatom, a finer k-mesh than the energies' moved an energy of adsorption by up to 0.01 eV (0.5%), a wider cell (where the site was the same) by 0.01 eV (0.6%), and more held layers by 0.07 eV (3.3%), where the percentages are of those energies' mean size.", "method": "Plane-wave PAW DFT. rev-vdW-DF2 made the structures and vibrations, from starts that learned potentials proposed, and r²SCAN+rVV10, optB88-vdW and RPBE are single points on those structures. optB88-vdW is close kin to rev-vdW-DF2, so their agreement shows little, and RPBE has no dispersion, so it binds large fragments too weakly. A star marks what is adsorbed. Each fragment is alone in its cell on a clean face, where a film that grows is crowded and rough. Energies are electronic, with no zero-point energy unless they say so. The slab is Ru64, with its lowest 32 atoms held, in a cell of 1.02 nm² by 25 Å, with a dipole correction. Its k-mesh is 2×2 shifted for structures and 3×3 shifted for energies, which are extrapolated from a Gaussian smearing of 0.2 eV. Each energy had a search for lower electronic states. rev-vdW-DF2's also tested for a magnet, and the other methods have spin only where it found one. Free molecules and solids were relaxed in rev-vdW-DF2 too, in cells and meshes of their own, and each method has one cutoff for them and the slab. Atoms count as bonded within 1.22 times the sum of their covalent radii plus 0.1 Å, and hollows of different stacking aren't told apart. Wavenumbers are with the slab held still, so by the reduced mass the stretch of a bond to one of its atoms is too low, by up to about half where that atom is much the lighter.", "search": "The learned potential PET-MAD relaxed 112 starts, which were made by docking it at random sites. It then tried 96 changes to the lowest. Another learned potential relaxed 144 more starts. DFT relaxed 5 of the proposed structures.", "known_errors": ["Against 9 binding energies of H, O and small molecules on Ru, Rh and Ir, derived from measurements, the mean absolute error was 0.33 eV (29% of the mean size) in rev-vdW-DF2, 0.49 (43%) in r²SCAN+rVV10, 0.33 (29%) in optB88-vdW and 0.29 (25%) in RPBE. In rev-vdW-DF2, all of them were too strong. RPBE's error is mostly that of NH₃ and two alkanes, which it binds too weakly or not at all. In rev-vdW-DF2, 7 differences between them of over 0.2 eV (0.61 on average) were 25% off, and 100% had the right sign. So rev-vdW-DF2 missed our pass mark (0.2 eV and 25%, with differences under 50% off and 85% right in sign). Trends between faces are barely tested. No measured case had a halogen, a precursor or a large ligand, or was on Mo or a compound.", "A random 75 early fragments were searched again, about three times as hard and from another seed. In rev-vdW-DF2 that found a state over 0.1 eV lower (3% of a mean formation energy) in 6 of them, by at most 0.8 eV. The larger ones among them had had about 50 to 65 starts on PET-MAD, where later ones have 112."], "first_starts_that_became_something_else_on_PET-MAD": {"cyclo[CCCCCCHCH]*": 3, "cyclo[C(C)CCCHCHC]*": 1, "cyclo[C(C)CCCCHCH]*": 1}, "formation_energy_eV": {"reaction": "7 CH4(g) → CCCHCHCCC* + 13 H2(g)", "rev-vdW-DF2": 8.11, "r²SCAN+rVV10": 8.96, "optB88-vdW": 8.36, "RPBE": 10.51, "range": "2.40 eV, 27% of their mean size (0.85 eV without RPBE)", "signs": "agree"}, "in_rev-vdW-DF2": {"bonded": "C to 3 Ru (×4); C to 2 Ru; C to 1 Ru (×2)", "bonds_to_the_slab_Å": {"C1–Ru(s)": [1.98, 2.12, 2.19], "C2–Ru(s)": [2.16, 2.36], "C3–Ru(s)": [2.05, 2.39, 2.52], "C4–Ru(s)": [2.3], "C6–Ru(s)": [2.32], "C8–Ru(s)": [2.09, 2.34, 2.54], "C9–Ru(s)": [1.97, 2.19, 2.19]}, "own_bonds_Å": {"C1–C2": 1.34, "C2–C3": 1.4, "C3–C4": 1.44, "C4–H5": 1.1, "C4–C6": 1.42, "C6–H7": 1.09, "C6–C8": 1.42, "C8–C9": 1.35}, "bader_charge_e": -1.54, "bader_charges_e": {"C1": -0.36, "C2": -0.36, "C3": -0.17, "C4": -0.05, "H5": 0.06, "C6": -0.03, "H7": 0.07, "C8": -0.32, "C9": -0.39}, "work_function_eV": {"clean": 5.3, "with_it": 4.82}, "d_band_centre_of_the_bonded_atoms_when_clean_eV": -1.46, "largest_move_of_a_slab_atom_Å": 0.22, "wavenumbers_cm-1": "167 196 221 255 279 296 324 352 383 424 431 466 498 520 677 808 866 892 983 1129 1220 1342 1401 1548 1557 3031 3046", "poses_and_their_eV_above_it_on_the_structures_mesh": [["C to 3 Ru (×4); C to 2 Ru; C to 1 Ru (×2)", 0.0], ["C to 3 Ru (×3); C to 2 Ru (×2); C to 1 Ru (×2)", 0.01], ["C to 3 Ru (×3); C to 2 Ru; C to 1 Ru", 0.04], ["C to 3 Ru (×3); C to 1 Ru (×2)", 0.22]], "structure_Å": "C1 0.00 0.00 1.39; C2 1.22 0.43 1.74; C3 2.62 0.43 1.70; C4 3.50 -0.49 2.37; H5 3.03 -1.27 2.96; C6 4.92 -0.49 2.37; H7 5.40 -1.27 2.98; C8 5.78 0.43 1.71; C9 7.02 0.91 1.46; Ru(s) -1.26 -0.80 0.09; Ru(s) 1.49 -0.80 -0.01; Ru(s) 0.09 1.66 0.08; Ru(s) 4.19 -0.85 0.20; Ru(s) 2.84 1.65 0.06; Ru(s) 6.92 -0.76 0.05; Ru(s) 5.51 1.65 0.04; Ru(s) 8.23 1.62 0.07"}, "run_times": ["a search for a fragment's poses with the learned potential PET-MAD (73 atoms): 791 s on 16 vCPUs (AMD EPYC).", "relaxations with a learned potential, and not DFT (73 atoms): 21 s on one shared H100.", "rev-vdW-DF2 relaxation of a slab, 6 runs (64 to 73 atoms): 29 to 253 s each on 16 vCPUs (AMD EPYC).", "rev-vdW-DF2 single point on a slab, with a search for lower electronic states, 4 runs (64 to 73 atoms): 18 to 391 s each on 16 vCPUs (AMD EPYC).", "r²SCAN+rVV10 single point on a slab, with a search for lower electronic states, 2 runs (64 to 73 atoms): 115 to 363 s each on 16 vCPUs (AMD EPYC).", "optB88-vdW single point on a slab, with a search for lower electronic states, 2 runs (64 to 73 atoms): 35 to 70 s each on 16 vCPUs (AMD EPYC).", "RPBE single point on a slab, with a search for lower electronic states, 2 runs (64 to 73 atoms): 31 to 66 s each on 16 vCPUs (AMD EPYC).", "rev-vdW-DF2 force constants of an adsorbate by finite differences in the DFT code, 2 runs (73 atoms): 513 to 571 s each on 16 vCPUs (AMD EPYC)."]}